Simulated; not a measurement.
{"formula": "Ca2Mg2Zn", "space_group": "C2/c", "property": "optical response and colour of a metal", "method": {"name": "r²SCAN", "program": "dft", "known_error": "In our tests on 21 metals, its reflectance near 633 nm missed the measured one by 4 percentage points in the median, but by 19 to 28 in copper, TiN and AuAl₂, and in an earlier test by 38 in VN."}, "notes": ["The spectrum is that of independent particles, without local fields or spin–orbit coupling. The free electrons' damping isn't calculated, but taken as 0.1 eV. The transitions between bands are smeared by 0.1 eV, and their lifetimes, which would smooth peaks and dips, are left out.", "A reflectance is a flat surface's at normal incidence, and the colour is that of its mirror reflection in daylight. They and ε are means over polarisations. The film is free-standing and has that mean ε, and the sunlight is AM1.5G. The sphere is far smaller than the wavelength, and a value for a range is a mean over photon energy.", "The lowest plasmon is taken as the first energy at which ε₁ rises through zero with an ε₂ under 2, or under 5 if that zero is sharp. The strongest peak of energy loss can lie far higher. Over 8 eV ε₁ often grazes zero, so the plasmon can be many eV wide, and another zero could have counted. Its energy hasn't been tested against measurement."], "values": {"unscreened_plasma_energy_of_free_electrons_eV": 3.84, "least_unscreened_plasma_energy_over_polarisations_eV": 2.95, "polarisation_of_plasmon_and_onset": "in the direction in which the crystal conducts best", "lowest_plasmon_eV": 10.27, "interband_onset_eV": null, "reflectance_percent": {"450 nm": 69, "550 nm": 74, "633 nm": 76, "650 nm": 77}, "permittivity_at_633_nm": {"ε1": -14, "ε2": 9.0}, "interband_ε2": {"0.5 eV": 100, "0.75 eV": 64, "1 eV": 41, "1.25 eV": 26, "1.5 eV": 16, "2 eV": 8.5, "3 eV": 3.8, "5 eV": 3.4}, "plasmonic_quality_−ε1/ε2_at_633_nm": 1.5, "colour_CIELAB": {"L*": 89, "a*": 0, "b*": 4, "C*": 4}, "sunlight_absorbed_by_an_opaque_piece_percent": 24, "daylight_through_a_10_nm_film_percent": 41, "width_of_hyperbolic_range_eV": 0.0, "absorption_of_a_small_sphere_in_water_um2_per_um3": {"400 to 700 nm": 32, "700 to 1350 nm": 3.5}, "mean_interband_ε2_from_800_to_2500_nm": 45}, "structure": {"cell": {"a": 11.239, "b": 6.733, "c": 7.669, "beta": 109.09}, "sites": [["Ca", "8f", 0.1601, 0.0905, 0.1392], ["Mg", "8f", 0.0986, 0.3833, 0.4609], ["Zn", "4e", 0, 0.7291, 0.25]], "relaxed_in": "r²SCAN", "starting_structure": "a calculated one from the Alexandria database"}, "ground_state": {"method": "r²SCAN", "program": "dft", "energy_above_hull_meV_per_atom": 59, "magnetic_order": "none"}, "notes_on_the_results": {"notes": ["The free electrons' plasma energy is 3.84 eV (4.6 at 21° from c, 3.8 along b and 2.9 at 40° from a). The plasmon is given for light polarised in the direction in which the crystal conducts best. With the transitions between bands, the lowest plasmon lies at 10.27 eV, where that polarisation's ε₁ rises through zero and ε₂, with the free electrons' part, is 0.24.", "For light polarised in the direction in which the crystal conducts best, the ε₂ of the transitions between bands is already over 1 at 0.3 eV, the lowest energy that is looked at, so no onset is given. A clear window, in which it stays under 1 just above the plasmon, is looked for only where the plasmon lies under 5 eV.", "The absorption of a small sphere of it in water has no strong, clear peak between 0.5 and 5 eV, but rises to 127 μm² per μm³ by 5 eV. The sphere's plasmon needs ε₁ near −3.5 and a small ε₂."]}, "run_times": {"this_property": ["r²SCAN single point with independent-particle optics (10 atoms, 245 k-points, 149 bands, k·p interpolation between the k-points): 48 s on 16 vCPUs (Intel Xeon)."]}}